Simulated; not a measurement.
{"formula": "KInSe2", "space_group": "C2/c", "property": "relaxed structure and ground state", "method": {"name": "HSEsol", "program": "dft", "in_general": "The crystal is relaxed with density functional theory in a plane-wave PAW code, using HSEsol, a hybrid of PBEsol with a quarter of exact exchange at short range, with spin. DFT starts from a learned potential's guess (PET-MAD or PET-OMat) where that lies near the starting structure, and from the starting structure too where the guess goes far. A few collinear magnetic orders are tried wherever a moment survives, and the relaxation keeps the starting symmetry unless such an order lowers it. All this is at 0 K, for perfectly ordered crystals, without zero-point energy, spin–orbit coupling, a Hubbard U or long-range dispersion forces. Here r²SCAN relaxes each crystal first and searches its magnetic orders. HSEsol then relaxes it again on a coarser k-mesh, and its energy is corrected to the usual mesh by the change that r²SCAN shows between the two. In HSE06, where we tested it, that leaves an error of about 2 meV per atom in an insulator, and up to 20 in a metal. Where both functionals give a crystal no moments and a gap of over 0.15 eV, and r²SCAN shows that the coarser mesh displaces its structure, that is corrected in the same way.", "caveats": ["HSEsol keeps HSE06's screening length, which HSE06's authors chose partly by its agreement with 13 solids' measured band gaps, and this crystal may have been among them."]}, "structure": {"cell": {"a": 11.42, "b": 11.424, "c": 15.562, "beta": 99.8}, "sites": [["K", "8f", 0.0207, 0.1742, 0.3867], ["K", "8f", 0.2298, 0.4216, 0.1206], ["In", "8f", 0.0993, 0.1905, 0.6533], ["In", "8f", 0.1484, 0.439, 0.8405], ["Se", "4e", 0, 0.4208, 0.25], ["Se", "4e", 0, 0.9473, 0.25], ["Se", "8f", 0.0649, 0.3023, 0.9457], ["Se", "8f", 0.1935, 0.0522, 0.5543], ["Se", "8f", 0.2388, 0.1805, 0.2601]], "relaxed_in": "HSEsol", "starting_structure": "a measured one from the Crystallography Open Database", "before_relaxation": {"space_group": "C2/c", "cell": {"a": 11.414, "b": 11.41, "c": 15.586, "beta": 100.6}, "sites": [["K", "8f", 0.0329, 0.1867, 0.3866], ["K", "8f", 0.2174, 0.4385, 0.1175], ["In", "8f", 0.1005, 0.1884, 0.656], ["In", "8f", 0.1477, 0.4368, 0.8438], ["Se", "4e", 0, 0.425, 0.25], ["Se", "4e", 0, 0.9499, 0.25], ["Se", "8f", 0.0493, 0.3126, 0.9466], ["Se", "8f", 0.2007, 0.0619, 0.5547], ["Se", "8f", 0.2372, 0.1881, 0.2497]]}}, "values": {"volume_Å3_per_atom": 31.26, "density_g_per_cm3": 4.14, "formation_energy_eV_per_atom": -1.038, "band_gap_eV": 2.5, "least_direct_gap_eV": 2.5, "magnetic_order": "none"}, "measured": ["Measured at an unlisted temperature: a = 11.414 Å, b = 11.410 Å, c = 15.586 Å and β = 100.60° (Hua Hsueh Hsueh Pao 58, 1005, 2000; COD 1526917). The relaxed volume is 0.3% larger. In the measured cell, the relaxed fractional coordinates put every atom within 0.24 Å of its measured place."], "notes_on_the_results": {"notes": ["Relaxed KInSe₂: space group C2/c, 32 atoms in the primitive cell, 31.26 Å³ per atom, 4.14 g/cm³", "Neighbours: K1 has 7 Se at 3.28 to 3.78 Å [1 more Se at 4.50 Å]. K2 has 7 Se at 3.33 to 3.73 Å. In1 and In2 have 4 Se at 2.56 to 2.58 Å [InSe₄ tetrahedron, angles 101 to 117°]. Se1, Se2 and Se5 have 2 In at 2.56 to 2.58 Å (103 to 104° apart) and 4 K at 3.34 to 3.57 Å. Se3 and Se4 have 2 In at 2.56 to 2.57 Å (104° apart) and 3 K (2 at 3.28 to 3.35 and 1 at 3.73 to 3.78 Å). The shortest K–In distance is 3.94 Å.", "Formation energy: −1.038 eV per atom, from bcc K (space group Im-3m), tetragonal In (space group I4/mmm) and trigonal Se (space group P3_121).", "Magnetism: no moments.", "r²SCAN had relaxed the crystal to 32.16 Å³ per atom.", "Band gap (HSEsol): 2.50 eV, direct, at Γ. On this structure r²SCAN's gap is 2.18 eV, and direct."]}, "run_times": {"this_calculation": ["The learned potential PET-MAD, first guess at the structure, which DFT may not use (32 atoms): 15 s on 4 vCPUs (AMD EPYC).", "r²SCAN single point, 3 runs (32 atoms): from 24 s (48 k-points) to 33 s (12 k-points, spin-polarised) on 16 vCPUs, summing to 83 s.", "r²SCAN single point (32 atoms, 9 k-points): 14 s on 4 vCPUs (AMD EPYC).", "r²SCAN relaxation (32 atoms, 12 k-points, 8 steps): 19 s on 16 vCPUs (AMD EPYC).", "HSEsol relaxation (32 atoms, 9 k-points, 8 steps): 22 min on 32 vCPUs (AMD EPYC).", "r²SCAN single point with band energies, 2 runs (32 atoms, 12 k-points): 11 s (bands at 5 k-points) and 22 s (bands at 36 k-points) on 16 vCPUs.", "HSEsol single point (32 atoms, 9 k-points): 2.3 min on 32 vCPUs (AMD EPYC).", "Together these used 13 vCPU-hours."]}}